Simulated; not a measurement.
{"formula": "Sn3Se2S", "space_group": "P-3m1", "property": "Bader charges", "method": {"name": "r²SCAN+rVV10, with Bader's analysis of the density", "program": "our DFT code", "known_error": "In our tests on over 100 crystals, our DFT code's and VASP's mean charges of an element differed by 0.01 e in the median, and by about 0.3 e at most, in perchlorates, where our DFT code's match a calculation with all the electrons."}, "notes": ["Sites are numbered by element in the order of the structure's list, and are given only where an element's atoms differ by 0.05 e or more.", "A Bader charge is not an oxidation state: in a salt it's usually smaller, and in an alloy it also counts how the atoms share the space.", "Our own script averages the atoms' charges, and gives any maximum of the density on a bond between two like atoms of a non-metal or metalloid to those atoms.", "Electrons between the atoms, as in an electride, count as an atom's unless the density has a maximum there.", "The values leave out spin–orbit coupling.", "The remaining notes are on the crystal's structure and ground state.", "The ground state's two gaps alone don't show whether spin–orbit coupling has inverted the bands."], "caution": "The crystal's structure or ground state is in some doubt; see the notes after the results.", "values": {"mean_charges_e": {"Sn": 0.96, "Se": -0.92, "S": -1.04}, "charges_of_unlike_sites_e": {"Sn1": 0.91, "Sn2": 0.98}, "mean_basin_volumes_Å3": {"Sn": 23.0, "Se": 29.8, "S": 26.6}}, "structure": {"cell": {"a": 4.182, "c": 10.251}, "sites": [["Sn", "1a", 0, 0, 0], ["Sn", "2d", "1/3", "2/3", 0.3423], ["Se", "2d", "1/3", "2/3", 0.8286], ["S", "1b", 0, 0, 0.5]], "relaxed_in": "r²SCAN+rVV10", "starting_structure": "a calculated one from the Open Quantum Materials Database"}, "ground_state": {"method": "r²SCAN+rVV10", "program": "our DFT code", "energy_above_hull_meV_per_atom": 61, "magnetic_order": "none"}, "notes_on_the_results": {"notes": ["The remaining notes are on the crystal's structure and ground state.", "The ground state's bands, in r²SCAN+rVV10, touch or overlap only slightly, and that functional can close a real gap."]}, "run_times": {"this_property": ["Our DFT code, r²SCAN+rVV10 single point with Bader charges (6 atoms, 243 k-points): 13 s on 4 vCPUs (AMD EPYC)."]}}